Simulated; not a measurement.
{"conductor": "Mo (bcc)", "boundary": "Σ3 (110) twist boundary", "disorientation_deg": 60.0, "guest": "Al", "series": ["The resistance that guests add to the Σ3 (110) twist boundary of Mo (bcc)", "The resistance that Al adds to conductors' grain boundaries"], "method": "Landauer transmission at zero bias between two semi-infinite perfect crystals, from plane-wave PAW DFT in our DFT code, in r²SCAN, PBEsol and LAK (the meta-GGA of Lebeda, Aschebrock and Kümmel), all on one structure. The junction's potential comes from a slab of 69 atoms, with about 15 Å or more of each crystal, k-points that span 38 Å or more, a Gaussian smearing of 0.1 eV and no search for lower electronic states. Each crystal's potential comes from a bulk run of its own. The plane waves fade out smoothly around 450 eV in r²SCAN, 300 eV in PBEsol and 570 eV in LAK. The conductance per area, G, is averaged over the electrons' energies at 300 K, with the atoms at rest, and is summed over 1,532 inequivalent k-points in r²SCAN, which the program refined. With G₁ and G₂ the perfect crystals' ballistic conductances, the specific resistance is 1/G − (1/G₁ + 1/G₂)/2, a formula that takes the arriving electrons' directions to be randomised. 1 fΩ m² is 10⁻¹⁵ Ω m². Those sizes and methods are of the cell with 4.75 guests per nm². The clean boundary has the same cutoffs, in its own repeat.", "structure_found_by": "The clean boundary is flat, ordered and at 0 K. 2,604 trials on interatomic potentials, ranked by the learned potential PET-MAD, proposed its forms. r²SCAN relaxed the best in a periodic bicrystal, whose boundaries are about 15 Å apart, and this is the lowest that ended soundly, or the simplest that ties with it. It was then set between two perfect crystals at r²SCAN's lattice, which were held at the offset of that bicrystal's grains, and r²SCAN relaxed the 20 Å between them again, in a slab with about 7 Å or more of each. At 1.19 guests per nm², a learned potential proposed the guest's sites, r²SCAN relaxed 7 of them, and the lowest sound one was taken. Each denser cell starts from that site in a smaller repeat, with no new search, so it needn't be the lowest form at its coverage, and whether it would form wasn't calculated. Every cell was relaxed as a bicrystal with guests at one of its two boundaries, whose grains could part and slide, and then between perfect crystals as the clean one was. The guests are an ordered array, and not a random one. The dilute guest had no moment over 0.1 μB, so no cell has spin.", "tests": "On 15 ordered grain boundaries in 11 conductors, 25 Å of each crystal in the slab changed the resistance by at most 0.5%. Relaxing a region about 10 Å thicker around each of those boundaries changed its resistance by at most 2%. As a second code, SIESTA with TBtrans repeated 200 of our smaller ordered boundaries in PBEsol, on the same structures and by the same formula. Of those, 95 had a guest, and 183 were drawn at random. It gave no result on 2 more. Our DFT code's whole resistance differed from SIESTA's by a median 1.3%, and by at most 20%. In seven null tests, in which the guest was the host's own atom in a shaken supercell, the resistance came within 1.5% of the clean boundary's, and our margin for a real change is twice that. Without the refined run, what the guests add in the main method moved by a median 0.2% of the clean boundary's resistance, and by at most 3%, in 51 cells of 19 cases. A null test at copper's coherent twin was then 3.6% off, so without that run the margin is 7% at a boundary that reflects under a tenth.", "lab_check": "We found no usable measurement of what a known amount of an impurity adds to a boundary's resistance. On elemental metals' clean boundaries this method missed its lab check, as in earlier studies, since real polycrystals resisted up to several times as much.", "the_dilute_site": {"about": "In r²SCAN, PBEsol and RPBE, on r²SCAN's structures, scaled to each method's lattice, at a fixed length and at 0 K. A negative energy favours the boundary over the guest's lowest site in the bulk. In 20 tests, twice the area moved such an energy by about 0.04 eV on average (3 to 6% of the mean size), and by 0.2 eV at most. The lab check above isn't of these energies.", "sort": "in place of Mo", "distance_from_the_boundary's_plane_A": 1.19, "segregation_energy_eV": {"r²SCAN": 0.02, "PBEsol": 0.05, "RPBE": 0.03}}, "by_coverage": [{"guests_per_nm2": 1.19, "guests'_spacing_along_their_rows_and_between_those_A": [9.5, 8.9], "doubts": ["Some of these results are doubtful; see the notes after them."], "results": {"r²SCAN": {"specific_resistance_fOhm_m2": 0.89, "conductance_per_fOhm_m2": 0.5699, "perfect_crystal's_ballistic_conductance_per_fOhm_m2": 1.16, "percent_of_channels_reflected": 50.7, "percent_that_must_reflect_for_want_of_a_channel_at_the_same_wavevector_of_this_cell": 7.0, "program's_estimate_of_the_k_sum's_error_in_the_conductance_percent": 0.6}, "PBEsol": {"specific_resistance_fOhm_m2": 0.853, "conductance_per_fOhm_m2": 0.5922, "perfect_crystal's_ballistic_conductance_per_fOhm_m2": 1.2, "percent_of_channels_reflected": 50.5, "percent_that_must_reflect_for_want_of_a_channel_at_the_same_wavevector_of_this_cell": 6.0, "program's_estimate_of_the_k_sum's_error_in_the_conductance_percent": 0.7}, "LAK": {"specific_resistance_fOhm_m2": 0.938, "conductance_per_fOhm_m2": 0.5442, "perfect_crystal's_ballistic_conductance_per_fOhm_m2": 1.11, "percent_of_channels_reflected": 51.1, "percent_that_must_reflect_for_want_of_a_channel_at_the_same_wavevector_of_this_cell": 7.0, "program's_estimate_of_the_k_sum's_error_in_the_conductance_percent": 0.7}}, "clean_boundary's_specific_resistance_fOhm_m2": {"r²SCAN": 0.76, "PBEsol": 0.741, "LAK": 0.792}, "added_resistance_fOhm_m2": {"r²SCAN": 0.13, "PBEsol": 0.112, "LAK": 0.146}, "added_as_percent_of_the_clean": {"r²SCAN": 17, "PBEsol": 15, "LAK": 19}, "agreement": "All 3 methods with a value have it raise the resistance, by 15% to 19%.", "in_r²SCAN": {"guest's_neighbours_within_1.25_times_its_shortest_bonds_A": {"Mo": [2.7, 2.71, 2.72, 2.74, 2.75, 2.76, 2.82, 2.88, 3.0, 3.04, 3.08, 3.13, 3.14]}, "widening_over_the_clean_boundary_A": -0.01, "grains'_slide_from_the_start_A": 0.18, "largest_change_in_a_distance_under_3.5_A_from_the_start_A": 0.09, "guest's_Bader_charge_e": 1.03}, "notes_on_the_results": {"doubts": ["In r²SCAN and PBEsol and LAK this cell or the clean one lacks the second, refined self-consistent run, so their difference is less sure."]}}, {"guests_per_nm2": 2.37, "guests'_spacing_along_their_rows_and_between_those_A": [5.5, 7.7], "doubts": ["Some of these results are doubtful; see the notes after them."], "results": {"r²SCAN": {"specific_resistance_fOhm_m2": 0.949, "conductance_per_fOhm_m2": 0.5515, "perfect_crystal's_ballistic_conductance_per_fOhm_m2": 1.16, "percent_of_channels_reflected": 52.3, "percent_that_must_reflect_for_want_of_a_channel_at_the_same_wavevector_of_this_cell": 8.0, "program's_estimate_of_the_k_sum's_error_in_the_conductance_percent": 0.7}, "PBEsol": {"specific_resistance_fOhm_m2": 0.905, "conductance_per_fOhm_m2": 0.5748, "perfect_crystal's_ballistic_conductance_per_fOhm_m2": 1.2, "percent_of_channels_reflected": 52.0, "percent_that_must_reflect_for_want_of_a_channel_at_the_same_wavevector_of_this_cell": 8.0, "program's_estimate_of_the_k_sum's_error_in_the_conductance_percent": 0.8}, "LAK": {"specific_resistance_fOhm_m2": 1.01, "conductance_per_fOhm_m2": 0.5241, "perfect_crystal's_ballistic_conductance_per_fOhm_m2": 1.11, "percent_of_channels_reflected": 52.9, "percent_that_must_reflect_for_want_of_a_channel_at_the_same_wavevector_of_this_cell": 9.0, "program's_estimate_of_the_k_sum's_error_in_the_conductance_percent": 0.7}}, "clean_boundary's_specific_resistance_fOhm_m2": {"r²SCAN": 0.76, "PBEsol": 0.741, "LAK": 0.792}, "added_resistance_fOhm_m2": {"r²SCAN": 0.189, "PBEsol": 0.164, "LAK": 0.217}, "added_as_percent_of_the_clean": {"r²SCAN": 25, "PBEsol": 22, "LAK": 27}, "agreement": "All 3 methods with a value have it raise the resistance, by 22% to 27%.", "in_r²SCAN": {"guest's_neighbours_within_1.25_times_its_shortest_bonds_A": {"Mo": [2.7, 2.71, 2.72, 2.72, 2.73, 2.75, 2.83, 2.88, 2.99, 3.03, 3.06, 3.13, 3.14]}, "widening_over_the_clean_boundary_A": -0.02, "grains'_slide_from_the_start_A": 0.23, "largest_change_in_a_distance_under_3.5_A_from_the_start_A": 0.1, "guest's_Bader_charge_e": 1.02}, "notes_on_the_results": {"doubts": ["In r²SCAN and PBEsol and LAK this cell or the clean one lacks the second, refined self-consistent run, so their difference is less sure."]}}, {"guests_per_nm2": 4.75, "guests'_spacing_along_their_rows_and_between_those_A": [2.7, 7.7], "doubts": ["Some of these results are doubtful; see the notes after them."], "results": {"r²SCAN": {"specific_resistance_fOhm_m2": 1.14, "conductance_per_fOhm_m2": 0.498, "perfect_crystal's_ballistic_conductance_per_fOhm_m2": 1.16, "percent_of_channels_reflected": 57.0, "percent_that_must_reflect_for_want_of_a_channel_at_the_same_wavevector_of_this_cell": 11.0, "program's_estimate_of_the_k_sum's_error_in_the_conductance_percent": 0.7}, "PBEsol": {"specific_resistance_fOhm_m2": 1.08, "conductance_per_fOhm_m2": 0.5212, "perfect_crystal's_ballistic_conductance_per_fOhm_m2": 1.2, "percent_of_channels_reflected": 56.5, "percent_that_must_reflect_for_want_of_a_channel_at_the_same_wavevector_of_this_cell": 11.0, "program's_estimate_of_the_k_sum's_error_in_the_conductance_percent": 0.7}, "LAK": {"specific_resistance_fOhm_m2": 1.22, "conductance_per_fOhm_m2": 0.4718, "perfect_crystal's_ballistic_conductance_per_fOhm_m2": 1.11, "percent_of_channels_reflected": 57.6, "percent_that_must_reflect_for_want_of_a_channel_at_the_same_wavevector_of_this_cell": 11.0, "program's_estimate_of_the_k_sum's_error_in_the_conductance_percent": 0.7}}, "clean_boundary's_specific_resistance_fOhm_m2": {"r²SCAN": 0.76, "PBEsol": 0.741, "LAK": 0.792}, "added_resistance_fOhm_m2": {"r²SCAN": 0.384, "PBEsol": 0.343, "LAK": 0.429}, "added_as_percent_of_the_clean": {"r²SCAN": 51, "PBEsol": 46, "LAK": 54}, "agreement": "All 3 methods with a value have it raise the resistance, by 46% to 54%.", "in_r²SCAN": {"guest's_neighbours_within_1.25_times_its_shortest_bonds_A": {"Mo": [2.68, 2.69, 2.69, 2.78, 2.8, 2.83, 2.94, 3.0, 3.02, 3.24, 3.25], "Al": [2.73, 2.73]}, "widening_over_the_clean_boundary_A": -0.04, "grains'_slide_from_the_start_A": 0.17, "largest_change_in_a_distance_under_3.5_A_from_the_start_A": 0.15, "guest's_Bader_charge_e": 0.94}, "notes_on_the_results": {"doubts": ["In r²SCAN and PBEsol and LAK this cell or the clean one lacks the second, refined self-consistent run, so their difference is less sure."]}}], "the_boundary": {"about": "In r²SCAN, for the clean boundary in the periodic bicrystal. A bond joins atoms within 3.8 Å. An atom is disturbed if its neighbours lie, as a root mean square, over a tenth of the shortest bond from their places in either grain.", "lattice_constants_A": [3.151, 3.151, 3.151], "energy_J_m2": 0.673, "excess_volume_A3_per_A2": 0.07, "repeat's_area_A2": 21.1, "the_boundary's_plane_is": "no mirror or glide plane", "disturbed_atoms_per_nm2": 28.5, "net_bonds_missing_per_nm2": 0.0, "shortest_distances_A": {"bicrystal": {"Mo–Mo": 2.7}, "bulk": {"Mo–Mo": 2.73}}}, "structure_at_4.75_guests_per_nm2": {"guest's_place_among_the_atoms_between_counted_from_0": 13, "repeat_in_the_plane_A": [[7.7178, 0.0, 0.0], [0.0, 2.7287, 0.0]], "lower_crystal": {"fills_the_heights_below_A": 3.388, "vectors_A": [[0.0, -2.7287, 0.0], [2.5726, 0.9096, 0.0], [-1.2863, 0.9096, 2.2279]], "atoms_A": [["Mo", 5.135, 0.457, 6.73]]}, "atoms_between_A": [["Mo", 6.42, 2.277, 4.507], ["Mo", 1.274, 0.455, 4.499], ["Mo", 3.848, 1.368, 4.501], ["Mo", 2.56, 2.276, 6.727], ["Mo", 5.132, 0.454, 6.731], ["Mo", 7.706, 1.371, 6.736], ["Mo", 6.421, 2.273, 8.946], ["Mo", 3.843, 1.369, 8.956], ["Mo", 1.277, 0.455, 8.966], ["Mo", 2.575, 2.276, 11.165], ["Mo", 5.133, 0.473, 11.169], ["Mo", 7.706, 1.33, 11.183], ["Mo", 1.302, 0.489, 13.368], ["Al", 6.441, 2.444, 13.397], ["Mo", 3.888, 1.29, 13.418], ["Mo", 7.686, 1.194, 15.614], ["Mo", 5.117, 2.07, 15.701], ["Mo", 2.566, 0.197, 15.718], ["Mo", 1.243, 2.055, 17.891], ["Mo", 6.395, 0.236, 17.906], ["Mo", 3.821, 1.128, 17.911], ["Mo", 7.678, 1.136, 20.116], ["Mo", 2.531, 0.226, 20.125], ["Mo", 5.107, 2.054, 20.126], ["Mo", 1.246, 2.049, 22.355], ["Mo", 3.82, 1.137, 22.356], ["Mo", 6.395, 0.228, 22.349]], "upper_crystal": {"fills_the_heights_above_A": 23.467, "vectors_A": [[2.5726, -0.9096, 0.0], [0.0, 2.7287, 0.0], [-1.2863, -0.9096, 2.2279]], "atoms_A": [["Mo", 1.247, -0.681, 22.353]]}}, "notes_on_the_results": {"doubts": ["In r²SCAN the guest hardly binds to this boundary, if at all, so it wouldn't gather there. Its site lies 1.2 Å from the plane."]}, "run_times": ["r²SCAN relaxation between two leads, in our DFT code, 2 runs (45 atoms): 91 to 140 s each on 16 vCPUs (AMD EPYC, Intel Xeon).", "r²SCAN relaxation of a bicrystal and its third vector, in our DFT code, 2 runs (78 to 156 atoms): 17 to 20 s each on one H100.", "r²SCAN relaxation of a bicrystal and its third vector, in our DFT code, 2 runs (78 to 156 atoms): 87 to 231 s each on 32 vCPUs (AMD EPYC 9755).", "r²SCAN relaxation between two leads, in our DFT code, 2 runs (90 to 180 atoms): 12 to 26 s each on one H100.", "r²SCAN transmission in our DFT code, 2 runs (138 to 276 atoms): 169 to 582 s each on one H100.", "PBEsol transmission in our DFT code, 2 runs (138 to 276 atoms): 188 to 476 s each on one H100.", "LAK transmission in our DFT code, 2 runs (138 to 276 atoms): 283 to 820 s each on one H100.", "r²SCAN transmission in our DFT code, 2 runs (69 atoms): 2,506 to 2,559 s each on 16 vCPUs (AMD EPYC, Intel Xeon 6975P-C).", "PBEsol transmission in our DFT code, 2 runs (69 atoms): 1,222 to 2,488 s each on 16 vCPUs (AMD EPYC, Intel Xeon).", "LAK transmission in our DFT code, 2 runs (69 atoms): 3,642 to 3,972 s each on 16 vCPUs (AMD EPYC, AMD EPYC 9755).", "r²SCAN relaxation of a bicrystal and its third vector, in our DFT code, 2 runs (39 atoms): 41 to 270 s each on 16 vCPUs (Intel Xeon)."]}